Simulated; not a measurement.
{"formula": "RbAlSiO4", "space_group": "P6_3", "property": "orbital make-up of the electronic states", "method": {"name": "r²SCAN, with Löwdin's projections of the states", "program": "our DFT code", "known_error": "In our tests on 61 crystals, our DFT code and VASP agreed within 0.05 eV on a centre and 1 point on a share nine times in ten, but another choice of orbitals often changes a share by 10 to 60% of itself, and typically moves a centre by 0.1 eV, or by 0.3 for an early metal's d and 0.7 for a metal's p."}, "notes": ["Our DFT code projects the states on free atoms' orbitals, made orthogonal by Löwdin's method, and our own script averages over energy, so counts and shares are approximate.", "A shell's centre is the mean energy of the middle 80% of its filled states, over all its element's atoms, and its marks are the means around their 10% and 90% points. Its count includes its share of the bonds, so a formally empty shell has one too.", "What a shell has below the lowest energy that is counted, as in the 2s bands of N, O and F, is left out, so its count can be short.", "Energies are from the valence-band top, and states are counted down to −12 eV, or −17 for Rb 4p. A shell may have gaps between its marks, so its centre is a mean and needn't be a level. Weight in a distant band can pull a mark far out, and the centre too.", "The shares of the highest filled and the lowest empty state are means over any states that are degenerate with them. Those within 0.3 eV can differ, since a flatter band nearby can outweigh that state.", "These states are calculated without spin–orbit coupling, which would split Rb 4p.", "The remaining notes are on the crystal's structure and ground state.", "The gap in r²SCAN is typically 20 to 30% too narrow, by our tests."], "caution": "Some of these results are doubtful; see the notes after them.", "structure": {"cell": {"a": 5.266, "c": 8.813}, "sites": [["Rb", "2a", 0, 0, 0], ["Al", "2b", "1/3", "2/3", 0.1913], ["Si", "2b", "1/3", "2/3", 0.8098], ["O", "2b", "1/3", "2/3", 0.9937], ["O", "6c", 0.0141, 0.6021, 0.7515]], "relaxed_in": "r²SCAN", "starting_structure": "a calculated one from the Open Quantum Materials Database"}, "values": {"filled_shells": {"Rb 4p": {"electrons_per_atom": 5.9, "centre_eV": -8.62, "lower_mark_eV": -8.7, "upper_mark_eV": -8.4}, "Al 3p": {"electrons_per_atom": 0.7, "centre_eV": -3.69, "lower_mark_eV": -6.9, "upper_mark_eV": -1.4}, "Si 3p": {"electrons_per_atom": 0.9, "centre_eV": -4.01, "lower_mark_eV": -5.7, "upper_mark_eV": -1.9}, "O 2p": {"electrons_per_atom": 5.2, "centre_eV": -2.35, "lower_mark_eV": -5.6, "upper_mark_eV": -0.5}}, "shares_within_0.3_eV_of_the_valence_band_top_percent": {"O 2p": 98, "the rest": 1}, "shares_within_0.3_eV_of_the_conduction_band_bottom_percent": {"O 2p": 2, "Al 3p": 1, "Si 3p": 1, "the rest": 96}, "shares_of_the_highest_filled_state_percent": {"O 2p": 99, "the rest": 1}, "shares_of_the_lowest_empty_state_percent": {"the rest": 99}}, "ground_state": {"method": "r²SCAN", "program": "our DFT code", "energy_above_hull_meV_per_atom": 0, "magnetic_order": "none"}, "notes_on_the_results": {"notes": ["The highest energy at which Rb 4p holds most of the states is −8.49 eV, and the next band begins 0.85 eV above that.", "The rest of the states lies in shells that aren't named, such as most elements' outer s, or in no orbital, as between the atoms. At the conduction-band bottom it is so large that the named shells are a poor description. Most metals' empty p shells aren't projected on, so their neighbours' counts and shares take in part of that weight."]}, "run_times": {"this_property": ["Our DFT code, r²SCAN single point with density of states (14 atoms, 108 k-points, 1,008-point k-mesh for the density of states): 19 s on 16 vCPUs (Intel Xeon)."]}}